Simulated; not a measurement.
{"formula": "YbNi2Ge", "space_group": "P6_3/mmc", "property": "plasma frequency and Fermi velocity", "method": {"name": "r²SCAN", "program": "The DFT code and BoltzTraP2 26.3.1", "known_error": "In our tests on 28 metals, its plasma frequencies missed the measured ones by 13% in the median and were mostly too high, most of all in the magnets Fe and FeSn, at 1.7 and 2.6 times the measured."}, "notes": ["BoltzTraP2 interpolated the bands from 816 irreducible k-points. The sums over the Fermi surface are at 300 K, without spin–orbit coupling. The plasma frequency is Drude's, unscreened. All electrons are taken to have one mean free path λ, which isn't calculated. Correlations that make electrons heavier are left out.", "The remaining notes are on the crystal's structure and ground state.", "r²SCAN binds trivalent Yb too weakly, by about 0.6 eV for each Yb atom beyond its usual error, and divalent YbCl₂ by 0.4, in our tests against measurement. It also puts Yb's filled 4f levels too high, which narrows the gap of a compound of divalent Yb or closes it."], "caution": "The crystal's structure or ground state is in some doubt; see the notes after the results.", "values": {"plasma_frequency_eV": 4.67, "rms_fermi_velocity_1e5_m_per_s": 3.84, "resistivity_times_mean_free_path_1e-16_ohm_m2": 9.21, "lowest_plasma_frequency_eV": 3.85, "highest_plasma_frequency_eV": 5.03, "resistivity_times_mean_free_path_along_best_axis_1e-16_ohm_m2": 8.13, "resistivity_times_mean_free_path_along_worst_axis_1e-16_ohm_m2": 12.5}, "structure": {"cell": {"a": 4.037, "c": 9.314}, "sites": [["Yb", "2c", "1/3", "2/3", 0.25], ["Ni", "4f", "1/3", "2/3", 0.5496], ["Ge", "2a", 0, 0, 0]], "relaxed_in": "r²SCAN", "starting_structure": "a calculated one from the Alexandria database"}, "ground_state": {"method": "r²SCAN", "program": "dft", "energy_above_hull_meV_per_atom": 42, "magnetic_order": "none"}, "notes_on_the_results": {"notes": ["The plasma frequency is 5.03 eV in the ab plane and 3.85 along c, with a root mean square of 4.67. On their own k-mesh, these sums have 0.93 states per eV and atom at the Fermi level.", "The resistivity times λ is 8.13 × 10⁻¹⁶ Ω m² in the ab plane and 12.5 along c, with a harmonic mean of 9.21.", "The remaining notes are on the crystal's structure and ground state.", "Spin–orbit coupling takes the ground state's density of states at the Fermi level from 0.95 to 2.03 per eV per atom. So large a change may come from a sharp peak, and is then unreliable."]}, "run_times": {"this_property": ["r²SCAN single point with band energies, 2 runs (8 atoms, 500 k-points): 7 s (bands at 57 k-points) and 10 s (bands at 120 k-points) on 4 vCPUs (AMD EPYC).", "r²SCAN single point with band energies, 5 runs (8 atoms, 500 k-points): from 11 s (bands at 336 k-points) to 21 s (bands at 816 k-points) on 16 vCPUs (Intel Xeon), summing to 81 s.", "BoltzTraP2, band interpolation and Boltzmann transport, 4 runs (8 atoms): from 17 s (20 bands, 816 irreducible k-points) to 20 s (20 bands, 336 irreducible k-points) on 4 vCPUs (AMD EPYC), summing to 74 s.", "Together these used 28 vCPU-minutes."]}}